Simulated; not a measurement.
{"formula": "La3YO6", "space_group": "R-3", "property": "barrier to an ion's migration", "of": {"ion": "La", "charge": 3, "mechanism": "vacancy", "path": "the easiest"}, "method": {"name": "r²SCAN in a supercell, on paths from nudged elastic bands in the learned potential PET-MAD", "program": "The DFT code, with UPET 0.3.1 and ASE 3.30 for the paths", "known_error": ""}, "notes": ["The barrier is the least energy, above the lowest form of one isolated vacancy, at which the hops that were found join into an endless path. The energy to make the vacancy, its binding to other defects, and zero-point motion are left out.", "The supercell has 60 atoms and repeats every 10.1 Å, with the crystal's lattice held. The vacancy is made by removing La³⁺, against a uniform background charge, so no polaron goes with it. A real vacancy may take a lower charge than that.", "The potential's own figures and the size corrections come from structures that the learned potential PET-MAD relaxed and DFT didn't. The potential was trained on r²SCAN, and has no notion of charge.", "Each energy has its own size correction, for the strain between the defect and its periodic copies, which the potential finds in a cell of 180 atoms. By a sum over point charges, the charge's interaction with its copies makes the barrier too high by about 1.2 eV divided by the static permittivity, which wasn't calculated.", "The limiting hop is that of DFT's path, and needn't be the one that sets the potential's own barrier.", "The search follows a limited number of forms and hops, and can miss a lower path.", "Fixed settings of the search for hops, unless a run says otherwise: BFGS relaxes the defect's forms to 0.015 eV/Å or for 150 steps, whichever comes first. Each hop is first relaxed halfway along, in up to 5 of the roomiest ways past the atoms in between. Only hops that may bear on a barrier, and a few more, get a band, by one of those ways. Another way gets one only if its middle lies below that band's top, so a lower way can be missed. A band starts with 5 to 9 images between its ends, and has springs of 1 eV/Å² and the improved tangent. FIRE moves it to 0.3 eV/Å or for 25 steps, and then, with its top image climbing and looser limits for the others, to 0.04 eV/Å or for 80 steps. A band that passes a resting place is split there. A top image that hasn't settled is then moved on its own, by BFGS. A hop is given up if its ends relax to other places, if over 0.12 eV/Å is left on its top image, or if an atom jumps over 2.2 Å between images. In a larger cell BFGS relaxes each form and saddle to 0.01 eV/Å or for 110 steps, with a saddle kept from moving along its unstable mode, or along its band if none is found. It counts as lost there if its fastest atom's distance to one of its 4 nearest neighbours changes by over 0.3 Å. Any band still running 120 minutes into the search is stopped, and so is any relaxation at 180 minutes.", "Fixed settings of the denser bands in PET-MAD: up to 12 hops that still have no saddle, and may decide the easiest path or the barrier that was asked for, get such bands from two starts, and keep the lower. Those have 7 to 35 images between their ends, whatever number the run has set, and springs of 5 eV/Å². FIRE moves them whole for up to 250 steps, and only then do their top images climb, by BFGS. They are given up 220 minutes into the search, and in this potential the search's other two limits on time are 180 minutes longer than usual.", "Fixed settings of DFT's correction of a hop: it takes up to 10 quasi-Newton steps, which start from the potential's force constants and move no atom over 0.2 Å. They end once the next is predicted to change the energy by under 0.02 eV, or 0.06 after the last that is allowed, and that change is added. A saddle whose first forces reach 0.15 eV/Å (rms) is also tested by a step off it, if any step is left.", "The remaining notes are on the crystal's structure and ground state.", "The gap in r²SCAN is typically 20 to 30% too narrow, by our tests."], "caution": "Some of these results are doubtful; see the notes after them.", "structure": {"cell": {"a": 10.145, "c": 11.787}, "sites": [["La", "18f", 0.0384, 0.2661, 0.2089], ["Y", "3a", 0, 0, 0], ["Y", "3b", 0, 0, 0.5], ["O", "18f", 0.0274, 0.1845, 0.8776], ["O", "18f", 0.0303, 0.2121, 0.4056]], "relaxed_in": "r²SCAN", "starting_structure": "a calculated one from the Alexandria database"}, "values": {"barrier_by_its_own_sites_alone_eV": 2.08, "path_crosses_the_crystal": "in all three directions", "hops_calculated_in_DFT": [{"between": "two La sites", "length_Å": 4.38, "direction": "in the ab plane", "saddle_above_the_lowest_form_eV": 2.07}, {"between": "two La sites", "length_Å": 4.25, "saddle_above_the_lowest_form_eV": 2.08}, {"between": "two La sites", "length_Å": 3.74, "saddle_above_the_lowest_form_eV": 2.09}, {"between": "two La sites", "length_Å": 3.7, "direction": "along ⟨−1 1 2⟩", "saddle_above_the_lowest_form_eV": 2.09}, {"between": "two La sites", "length_Å": 3.78, "saddle_above_the_lowest_form_eV": 2.24}], "neighbours_of_the_moving_ion": {"at_the_limiting_saddle": "4 O at 2.16 to 2.52 Å", "nearest_other_atom_there": "O at 2.99 Å", "nearest_O_there_had_they_not_moved": "1.87 to 2.65 Å", "nearest_O_when_it_is_on_its_lattice_site": "6 at 2.37 to 2.52 Å"}, "size_correction_in_the_barrier_eV": -0.11, "by_the_learned_potential_alone": {"barrier_by_its_own_sites_alone_eV": 2.0, "energies_along_the_limiting_hop_without_size_correction_eV": [0.01, 0.46, 1.58, 1.97, 2.05, 2.19, 1.85, 1.41, 1.01, 0.36, 0.01], "limiting_hop_bows_by_Å": 0.9}}, "ground_state": {"method": "r²SCAN", "program": "dft", "energy_above_hull_meV_per_atom": 4, "magnetic_order": "none"}, "notes_on_the_results": {"notes": ["Only hops between La's own sites were tried, and the limiting one is 4.25 Å long, while Y has like sites 3.53 Å from them. A path by way of those is probably lower, so this needn't be La's real barrier. In three zinc-blende alloys, an ion's barrier by such long hops was 1.7 to 2.3 times that by short ones, at a composition where it had most of the sites.", "On the potential's vacancy and saddle, r²SCAN found forces of 0.17 eV/Å (rms). Relaxing them in r²SCAN moved atoms by up to 0.11 Å. That took 1 step for the vacancy and 1 step for the saddle.", "Of 6 candidate hops, the potential has a finished band for each. With no correction for the cell's size, it has the limiting hop's top at 2.19 eV. The lowest hop that this calculation left to the potential is one of 5.09 Å, with its top at 2.56 eV.", "In the supercell the potential has 1.92 eV for the saddle that limits its own easiest path, and on the same structures, with no atom moved, a second potential, PET-OMat, has 1.87 eV.", "The remaining notes are on the crystal's structure and ground state.", "Learned potentials relaxed some other structures of this formula and put them higher, and DFT didn't calculate them, so one may still be lower."]}, "run_times": {"this_property": ["The learned potential PET-MAD, relaxations and nudged elastic bands for a vacancy's hops, then single points of the smaller cell in PET-OMat (59 atoms, at least 6 paths, minima and saddles relaxed again with 179 atoms): 5.8 min on 16 vCPUs (AMD EPYC).", "The learned potential PET-MAD, finite-difference Hessian to precondition DFT's steps, 6 runs (59 atoms): 35 to 70 s each on 4 vCPUs (AMD EPYC), summing to 6.1 min.", "r²SCAN single point, 17 runs (59 atoms, 1 k-point, charged cell): 13 to 21 s each on 4 vCPUs (AMD EPYC), summing to 5.4 min.", "Together these used 2.3 vCPU-hours."]}}